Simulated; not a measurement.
{"formula": "Sr2PdAuIn4", "space_group": "Amm2", "property": "surface energy and work function", "of": {"face": "(1 0 0)", "terminations": ["half a plane of In, with In at 0.85 Å and SrPd at 2.36 Å beneath it as cut", "half a plane of In, with SrAu at 1.58 Å beneath it as cut"]}, "method": {"name": "r²SCAN on a slab", "program": "dft", "known_error": "In our r²SCAN tests, work functions were 0.2 eV too low on average and up to 0.7 (37 faces of 16 crystals), and five elements' mean surface energies within 21% of measurement; compounds' are untested."}, "notes": ["The surface stress is rough: in our test on one face of a metal, it went from 0.8 to 1.9 N/m with the mesh and the thickness.", "The cut leaves half of one plane on each side, and a face that ends in a whole plane can have very different values.", "The cut breaks 17.5 Sr–In (3.43 to 3.67 Å), 7.8 Au–In (2.84 to 2.89 Å), 7.8 In–In (3.15 to 3.43 Å) and 1.9 Pd–In (2.79 Å) bonds per nm², for the two new faces together.", "The slab's two sides differ, so its energy and stress are their means, and any pair of numbers is in the order of the terminations.", "The slab is bare and stoichiometric. A learned potential (PET-OMat) chose its cut and starting positions, from which r²SCAN relaxed it, with its middle held. A reconstruction may have been missed, and no other thickness was tried.", "The values leave out spin–orbit coupling."], "structure": {"cell": {"a": 7.871, "b": 4.593, "c": 11.173}, "sites": [["Sr", "2a", 0, 0, 0], ["Sr", "2b", 0.5, 0, 0.1273], ["Pd", "2a", 0, 0, 0.2793], ["Au", "2b", 0.5, 0, 0.8435], ["In", "4c", 0.1916, 0, 0.711], ["In", "4c", 0.2996, 0, 0.4134]], "relaxed_in": "r²SCAN", "starting_structure": "a calculated one from the Open Quantum Materials Database", "slab": {"atoms": 32, "thickness_A": 15.7, "surface_cell": {"a": 6.04, "b": 8.87, "gamma": 73.3}}}, "values": {"mean_surface_energy_J_per_m2": 0.87, "work_function_eV": [4.23, 3.68], "mean_tensile_surface_stress_averaged_over_directions_N_per_m": 0.8, "outer_atoms_move_out_from_slab_middle_A": [{"In": -0.1}, {"In": -0.06}]}, "ground_state": {"method": "r²SCAN", "program": "dft", "energy_above_hull_meV_per_atom": 4, "magnetic_order": "none"}, "notes_on_the_results": {"notes": ["Another cut of this face gives 0.9 J/m², as the mean of its two sides.", "Another cut of this face gives 0.9 J/m²."]}, "run_times": {"this_property": ["The learned potential PET-OMat, first guess at the structure, which DFT may not use (8 atoms): 8 s on 4 vCPUs (AMD EPYC).", "The learned potential PET-OMat, screening and relaxations of candidate slabs, 3 runs (at most 112 atoms): from 33 s (1 face) to 3.2 min (14 faces) on 16 vCPUs (Intel Xeon), summing to 4.6 min.", "r²SCAN relaxation in a fixed cell, 6 runs (cell with vacuum): from 28 s (16 atoms, 64 k-points, 4 steps) to 2.5 min (48 atoms, 24 k-points, 5 steps) on 16 vCPUs, summing to 7.7 min.", "r²SCAN single point, 11 runs: from 12 s (8 atoms, 1,008 k-points) to 2.0 min (8 atoms, 1,015 k-points) on 16 vCPUs, summing to 11 min.", "Together these used 6.3 vCPU-hours.", "These runs were for 6 cuts of its faces together."]}}